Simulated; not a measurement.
{"formula": "FeGa3", "space_group": "P4_2/mnm", "property": "point defect", "of": {"defect": "B on Ga's site", "site": ["Ga", "4c", 0, 0.5, 0]}, "method": {"name": "HSE06 supercell at one k-point, with the atoms held where r²SCAN left them after a search in PBEsol, and corrected for its size", "program": "VASP 6.6.1, with our DFT code for the band gap and the permittivities, and pydefect 0.10.1 for the correction", "known_error": "This sort of defect wasn't checked systematically, but donors' levels deeper than 0.1 eV were 0.3 eV from measured ones on average, and anion vacancies' 0.5 eV."}, "notes": ["VASP then ran HSE06 on one of the defect's structures and on the perfect cell, with the atoms held. Those are the states that were stable in r²SCAN or might become so, and the hybrid hasn't tested any other charge. The valence-band top is the perfect cell's highest level, moved by r²SCAN's step from its k-point to the true top, and the gap of 1.0 eV is HSE06's by our DFT code.", "An electron that might trap itself beside it wasn't sought. Only the nearest neighbours are listed, so longer bonds may be left out.", "HSE06 may make the gap of a non-magnetic compound of Fe far too wide, as it does pyrite's by over 1 eV, so levels may lie nearer one edge or both than is given.", "The remaining notes are on the crystal's structure and ground state.", "In an intermetallic compound, boride, carbide or silicide of a transition metal, the gap in r²SCAN can be too wide as well as too narrow."], "structure": {"cell": {"a": 6.185, "c": 6.495}, "sites": [["Fe", "4f", 0.157, 0.157, 0], ["Ga", "4c", 0, 0.5, 0], ["Ga", "8j", 0.3447, 0.3447, 0.2637]], "relaxed_in": "r²SCAN", "starting_structure": "a measured one from the Crystallography Open Database"}, "values": {"host_band_gap_eV": 0.97, "stable_charges": [0], "transition_levels": []}, "ground_state": {"method": "r²SCAN", "program": "our DFT code", "energy_above_hull_meV_per_atom": 0, "magnetic_order": "none"}, "notes_on_the_results": {"notes": ["Charges from +2 to −2 were calculated, in a supercell of 64 atoms whose images lie 10.9 Å apart. There, at one mean-value k-point, away from Γ, VASP relaxed 14 defect structures with PBEsol, and then, with r²SCAN, the best at each charge that the defect held. A relaxation stops, often at its first step in the second functional, once it is predicted to gain under 4 meV more in the first or 8 meV in the second, and that gain is counted. One that runs out of steps may have up to 50 meV left. The size correction (after Kumagai and Oba) uses a static permittivity of 37 to 44 by axis. Of two sites it is on the one that is lowest at a charge of 0, by 0.42 eV in PBEsol. Its other charges were started only there, and on another site its levels may differ.", "The defect is neutral at every Fermi level, with no level found in the gap. No positive state was found to be stable in the gap. No negative state was found to be stable in the gap.", "Counting from the valence-band top, the study from r²SCAN's energies, in the same gap, has no level in the gap.", "At a charge of 0, it has 2 Fe at 2.03 Å and 4 Ga at 2.69 Å, where Ga had 2 Fe at 2.33 Å and 4 Ga at 2.80 Å."]}, "run_times": {"this_property": ["Our DFT code, r²SCAN single point (16 atoms, 36 k-points): 9 s on 4 vCPUs (AMD EPYC).", "Our DFT code, HSE06 single point with band energies (16 atoms, 54 k-points, bands at 3 k-points): 88 s on 16 vCPUs (AMD EPYC).", "Our DFT code, r²SCAN single point with band energies (16 atoms, 5×5×5 k-mesh, bands at 4 k-points): 9 s on 4 vCPUs (AMD EPYC).", "Our DFT code, r²SCAN DFPT Γ-point phonons, permittivity and Born charges with their ground state (16 atoms, 5×5×5 k-mesh, 5×5×5 k-mesh for the density and further k-points of its own for the field's response): 75 s on 16 vCPUs (AMD EPYC).", "pydefect, finite-size charge corrections, 14 runs: 2 to 3 s each on 4 vCPUs (Intel Xeon), summing to 31 s.", "Its runs, timed or not, include those on the perfect crystal, and the semilocal search for the defect's structures."]}}